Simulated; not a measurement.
{"formula": "YRh2Cu3", "space_group": "P6/mmm", "property": "plasma frequency and Fermi velocity", "method": {"name": "r²SCAN", "program": "The DFT code and BoltzTraP2 26.3.1", "known_error": "In our tests on 28 metals, its plasma frequencies missed the measured ones by 13% in the median and were mostly too high, most of all in the magnets Fe and FeSn, at 1.7 and 2.6 times the measured."}, "notes": ["BoltzTraP2 interpolated the bands from 480 irreducible k-points. The sums over the Fermi surface are at 300 K, without spin–orbit coupling. The plasma frequency is Drude's, unscreened. All electrons are taken to have one mean free path λ, which isn't calculated. Correlations that make electrons heavier are left out.", "These are the figures of the magnetic order that is given, and can change much with that order."], "caution": "The crystal's structure or ground state is in some doubt; see the notes after the results.", "structure": {"cell": {"a": 4.988, "c": 4.274}, "sites": [["Y", "1a", 0, 0, 0], ["Rh", "2c", "1/3", "2/3", 0], ["Cu", "3g", 0.5, 0, 0.5]], "relaxed_in": "r²SCAN", "starting_structure": "a calculated one from the Alexandria database"}, "values": {"plasma_frequency_eV": 4.21, "rms_fermi_velocity_1e5_m_per_s": 3.44, "resistivity_times_mean_free_path_1e-16_ohm_m2": 12.1, "lowest_plasma_frequency_eV": 3.93, "highest_plasma_frequency_eV": 4.73, "resistivity_times_mean_free_path_along_best_axis_1e-16_ohm_m2": 9.54, "resistivity_times_mean_free_path_along_worst_axis_1e-16_ohm_m2": 14.0, "spin_polarisation_of_current_percent": 32}, "ground_state": {"method": "r²SCAN", "program": "dft", "energy_above_hull_meV_per_atom": 95, "magnetic_order": "ferromagnetic", "kind_of_order_is_decided_in_this_method": false}, "notes_on_the_results": {"notes": ["The plasma frequency is 3.93 eV in the ab plane and 4.73 along c, with a root mean square of 4.21.", "The resistivity times λ is 14.0 × 10⁻¹⁶ Ω m² in the ab plane and 9.54 along c, with a harmonic mean of 12.1.", "The mean plasma frequency is 3.42 eV for the majority spin and 2.46 eV for the minority spin, which add in squares. In these sums the two spins have 0.23 and 0.65 states per eV and atom, with root-mean-square velocities of 5.46 and 2.33 × 10⁵ m/s. With one relaxation time, the current's spin polarisation is 32%, in favour of the majority spin.", "The remaining notes are on the crystal's structure and ground state.", "The magnetic order is undecided, since the lowest states are too close to rank with confidence. DFT often gives a metal weak moments that the real one lacks, so this one's may not be real.", "The ground state leaves out spin–orbit coupling, which is strong on Rh, and can change or remove the moments, and with them the order and any gap."]}, "run_times": {"this_property": ["r²SCAN single point with band energies (6 atoms, 1,200 k-points, bands at 84 k-points, spin-polarised): 40 s on 4 vCPUs (Intel Xeon).", "r²SCAN single point with band energies, 4 runs (6 atoms, 1,200 k-points, spin-polarised): from 18 s (bands at 480 k-points) to 23 s (bands at 320 k-points) on 16 vCPUs (Intel Xeon), summing to 82 s.", "BoltzTraP2, band interpolation and Boltzmann transport, 3 runs (6 atoms): from 10 s (11 bands, 168 irreducible k-points) to 15 s (12 bands, 480 irreducible k-points) on 4 vCPUs (AMD EPYC), summing to 36 s.", "Together these used 27 vCPU-minutes."]}}